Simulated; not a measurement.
{"formula": "ScTe2", "space_group": "Cmcm", "property": "orbital make-up of the electronic states", "method": {"name": "r²SCAN+rVV10, with Löwdin's projections of the states", "program": "our DFT code", "known_error": "In our tests on 61 crystals, our DFT code and VASP agreed within 0.05 eV on a centre and 1 point on a share nine times in ten, but another choice of orbitals often changes a share by 10 to 60% of itself, and typically moves a centre by 0.1 eV, or by 0.3 for an early metal's d and 0.7 for a metal's p."}, "notes": ["Our DFT code projects the states on free atoms' orbitals, made orthogonal by Löwdin's method, and our own script averages over energy, so counts and shares are approximate.", "A shell's centre is the mean energy of the middle 80% of its filled states, over all its element's atoms, and its marks are the means around their 10% and 90% points. Its count includes its share of the bonds, so a formally empty shell has one too.", "Energies are from the Fermi level, and states are counted down to −17 eV. A shell may have gaps between its marks, so its centre is a mean and needn't be a level. Weight in a distant band can pull a mark far out, and the centre too.", "Densities of states are of both spins, and are converged to about 5%, except beside narrow peaks and in dips. Those at the Fermi level are averaged over about 0.1 eV, so beside a steep edge they take in its tail.", "The rest of the states lies in shells that aren't named, such as most elements' outer s, or in no orbital, as between the atoms. Most metals' empty p shells aren't projected on, so their neighbours' counts and shares take in part of that weight.", "The d shell of Sc is wide enough to take in part of the neighbours' states, so its weight in the filled states and at the Fermi level can be too high.", "These states are calculated without spin–orbit coupling, which would split Te 5p."], "structure": {"cell": {"a": 4.149, "b": 15.018, "c": 5.723}, "sites": [["Sc", "4c", 0, 0.1759, 0.25], ["Te", "4c", 0, 0.5335, 0.25], ["Te", "4c", 0, 0.8146, 0.25]], "relaxed_in": "r²SCAN+rVV10", "starting_structure": "a calculated one from the Alexandria database"}, "values": {"filled_shells": {"Sc 3d": {"electrons_per_atom": 1.7, "centre_eV": -2.58, "lower_mark_eV": null, "upper_mark_eV": -1.1}, "Te 5s": {"electrons_per_atom": 1.8, "centre_eV": -11.22, "lower_mark_eV": -12.2, "upper_mark_eV": -8.8}, "Te 5p": {"electrons_per_atom": 4.5, "centre_eV": -2.79, "lower_mark_eV": -4.6, "upper_mark_eV": -1.1}}, "states_at_the_fermi_level_per_eV_per_atom": 0.19, "mean_states_per_eV_per_atom_in_ranges_from_the_fermi_level": {"−1.5 to 0 eV": 0.41, "−0.3 to 0 eV": 0.17, "0 to 0.3 eV": 0.2, "0 to 1.5 eV": 0.53}, "shares_at_the_fermi_level_percent": {"Te 5p": 58, "Sc 3d": 34, "Te 5s": 5, "the rest": 4}, "states_at_the_fermi_level_per_eV_per_atom_of_its_element": {"Sc 3d": 0.2, "Te 5s": 0.013, "Te 5p": 0.17}}, "ground_state": {"method": "r²SCAN+rVV10", "program": "our DFT code", "energy_above_hull_meV_per_atom": 64, "magnetic_order": "none"}, "notes_on_the_results": {"notes": ["Part of Sc 3d lies far down, among the s bands, which pull its lower mark down to −7.3 eV, so that isn't given as a value.", "Within 1.5 eV of the Fermi level the density of states, per eV and atom and averaged over about 0.1 eV, is highest (1.00) at the upper end of that range. Within 1.5 eV of the Fermi level it is lowest (0.16) at −0.05 eV.", "The remaining notes are on the crystal's structure and ground state.", "Another structure of this formula, one from Alexandria in space group Immm, lies 7 meV per atom below the crystal."]}, "run_times": {"this_property": ["Our DFT code, r²SCAN+rVV10 single point with density of states (6 atoms, 486 k-points, 3,468-point k-mesh for the density of states): 29 s on 16 vCPUs (AMD EPYC)."]}}